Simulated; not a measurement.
{"formula": "Nd4Mg3Co2", "space_group": "P2/m", "property": "electric field gradients and quadrupole couplings", "method": {"name": "r²SCAN", "program": "our DFT code", "known_error": "In our tests on 74 crystals, none a known magnet or with a U, 83 quadrupole couplings lay typically 10% from the measured ones, but small ones can be far off, and in four salts with nearly degenerate d orbitals Fe's Mössbauer splittings were mostly 1.6 to 3 times too large."}, "notes": ["The gradients are for atoms at rest. Vzz is the tensor's principal value of largest size. A coupling is the size of eQVzz/h, for the isotope's tabulated quadrupole moment Q (Stone, IAEA, INDC(NDS)-0833, 2021). A site's number counts its element's sites in the structure's order.", "The gradients are those of the magnetic state, whose order, uneven filling of the orbitals or slight distortion can give a site a gradient or an asymmetry that the structure's symmetry forbids. Where it makes a site's atoms differ, the largest is given. An NQR line leaves out the hyperfine field of that order, which would split it.", "In our tests on five metals of lanthanides with 4f in the core, each relaxed in both codes, our DFT code's and VASP's gradients at atoms other than the lanthanide and Pt differed by up to a quarter, and small ones and their asymmetries by more.", "Any hyperfine field from the 4f moments of Nd is left out.", "The remaining notes are on the crystal's structure and ground state.", "Nd is calculated as trivalent, with its 4f electrons held in the core, so their moment and levels are left out. Its PAW file is pslibrary's, regenerated with an added f projector that was set by agreement with VASP.", "r²SCAN puts the magnetic metals Cr, Fe and Co too low in energy beside many of their compounds, so one that has been made can seem unstable, most of all where that element is among its competing phases.", "r²SCAN can give a metal moments that are too large, or that the real one lacks, and can choose the wrong order."], "caution": "Some of these results are doubtful; see the notes after them.", "values": {"sites": {"Nd1": {"Vzz_1e21_V_per_m2": null}, "Nd2": {"Vzz_1e21_V_per_m2": null}, "Mg1": {"Vzz_1e21_V_per_m2": -1.06, "asymmetry": 0.54, "isotope": "25Mg", "quadrupole_coupling_size_MHz": 5.09, "highest_NQR_line_MHz": 1.45}, "Mg2": {"Vzz_1e21_V_per_m2": 0.52, "asymmetry": 0.54, "isotope": "25Mg", "quadrupole_coupling_size_MHz": 2.52, "highest_NQR_line_MHz": 0.718}, "Co": {"Vzz_1e21_V_per_m2": 3.73, "asymmetry": 0.42, "Vzz_axis": "along b", "isotope": "59Co", "quadrupole_coupling_size_MHz": 37.9, "highest_NQR_line_MHz": 7.97}}}, "structure": {"cell": {"a": 7.776, "b": 3.749, "c": 8.506, "beta": 109.25}, "sites": [["Nd", "2m", 0.0916, 0, 0.7203], ["Nd", "2m", 0.3928, 0, 0.1835], ["Mg", "1b", 0, 0.5, 0], ["Mg", "2n", 0.2981, 0.5, 0.5032], ["Co", "2n", 0.3537, 0.5, 0.9007]], "relaxed_in": "r²SCAN", "starting_structure": "a calculated one from the Materials Project"}, "ground_state": {"method": "r²SCAN", "program": "our DFT code", "energy_above_hull_meV_per_atom": 35, "magnetic_order_without_4f_moments": "antiferromagnetic", "kind_of_order_is_decided_in_this_method": false}, "notes_on_the_results": {"notes": ["In 10²¹ V/m², Vzz comes out as +5.9 (asymmetry 0.24) at Nd1 and −2.13 (asymmetry 0.49) at Nd2. That isn't given as a value, since the 4f electrons are frozen as a round shell, which leaves out their own gradient.", "By Löwdin's projections, Co's d orbitals hold 7.87 electrons, and dxy + dx²−y² − (dxz + dyz)/2 − dz² is +0.02, with z along the axis of Vzz. These counts move charge from anions to cations, so they compare only between sites with like neighbours, and to about 0.03 electron. A positive imbalance makes Vzz more positive, but uneven p orbitals, which aren't counted, often outweigh it.", "At Mg1 and Mg2, a coarser mesh of k-points may change the gradient by up to a quarter, or by 0.04 × 10²¹ V/m² where it is small.", "The remaining notes are on the crystal's structure and ground state.", "The magnetic order is undecided, since the lowest states are too close to rank with confidence."]}, "run_times": {"this_property": ["Our DFT code, r²SCAN single point with electric field gradients, 2 runs (18 atoms, spin-polarised): 40 s (192 k-points) and 1.8 min (396 k-points) on 16 vCPUs (AMD EPYC).", "Our DFT code, r²SCAN single point (18 atoms, 192 k-points, spin-polarised): 72 s on 16 vCPUs (AMD EPYC).", "Together these used 58 vCPU-minutes."]}}